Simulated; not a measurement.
{"formula": "La3Mg2Sb3O14", "space_group": "R-3m", "property": "surface energy and band edges", "of": {"face": "(1 2 -3 2)", "terminations": ["O (out of 3 O), with half a plane of La2Sb2 at 0.57 Å, O at 1.01 Å, 3 O at 1.18 Å and O at 1.66 Å beneath it as cut", "O, with O at 0.59 Å, half a plane of La2Sb2 at 0.81 Å, O at 1.03 Å, O at 1.25 Å, 2 O (out of 3 O) at 1.45 Å and O at 1.62 Å beneath it as cut"]}, "method": {"name": "r²SCAN on a slab", "program": "dft"}, "notes": ["The cut isn't flat, but goes round some atoms.", "The cut breaks 12.3 La–O (2.38 to 2.63 Å), 4.9 Sb–O (2.01 Å) and 3.3 Mg–O (2.12 Å) bonds per nm², besides 2.5 Mg–O (2.63 Å) contacts, for the two new faces together.", "The slab's two sides differ, so its energy and stress are their means, and any pair of numbers is in the order of the terminations.", "The slab is bare and stoichiometric. A learned potential (PET-OMat) chose its cut.", "The values leave out spin–orbit coupling.", "The remaining notes are on the crystal's structure and ground state.", "The gap in r²SCAN is typically 20 to 30% too narrow, by our tests."], "caution": "Some of these results are doubtful; see the notes after them.", "values": {"mean_surface_energy_J_per_m2": null, "ionisation_energy_eV": null, "electron_affinity_eV": null}, "structure": {"cell": {"a": 7.497, "c": 17.744}, "sites": [["La", "9d", 0.5, 0, 0.5], ["Mg", "3a", 0, 0, 0], ["Mg", "3b", 0, 0, 0.5], ["Sb", "9e", 0.5, 0, 0], ["O", "6c", 0, 0, 0.111], ["O", "18h", 0.1327, 0.8673, 0.687], ["O", "18h", 0.1422, 0.8578, 0.4413]], "relaxed_in": "r²SCAN", "starting_structure": "a calculated one from the Open Quantum Materials Database", "slab": {"atoms": 176, "thickness_A": 18.9, "surface_cell": {"a": 10.48, "b": 12.6, "gamma": 112.8}}}, "ground_state": {"method": "r²SCAN", "program": "dft", "energy_above_hull_meV_per_atom": 7, "magnetic_order": "none"}, "notes_on_the_results": {"notes": ["As cut, the slab has an electric field inside, from a polar cut or from charge that passes between its sides, and it wasn't relaxed. Another termination of this face needn't have one. Such a field tilts a slab's levels, and makes its energy depend on its thickness. So its figures are unreliable, and none is given as a value.", "The remaining notes are on the crystal's structure and ground state.", "The crystal lies 7 meV per atom above another structure of this formula, one from our own calculations in space group Cm."], "on_the_method": {"known_error": "None applies, since it gives no value."}}, "run_times": {"this_property": ["The learned potential PET-OMat, first guess at the structure, which DFT may not use (22 atoms): 9 s on 4 vCPUs (AMD EPYC).", "The learned potential PET-OMat, screening and relaxations of candidate slabs, 6 runs (at most 128 atoms): from 2.3 min (1 face) to 18 min (12 faces) on 16 vCPUs (AMD EPYC), summing to 39 min.", "r²SCAN single point, 28 runs: from 7 s (44 atoms, 24 k-points) to 19 min (176 atoms, 32 k-points, cell with vacuum) on 16 vCPUs, summing to 2.4 h.", "r²SCAN single point, 4 runs (22 atoms): from 34 s (42 k-points) to 57 s (60 k-points) on 4 vCPUs (Intel Xeon), summing to 2.7 min.", "r²SCAN single point, 2 runs (176 atoms, 30 k-points, cell with vacuum): 5.0 to 11 min each on 32 vCPUs.", "r²SCAN relaxation in a fixed cell, 3 runs (cell with vacuum): from 3.5 min (110 atoms, 3 k-points, 18 steps) to 11 min (176 atoms, 15 k-points, 8 steps) on 16 vCPUs, summing to 18 min.", "r²SCAN single point with band energies (22 atoms, 3×3×3 k-mesh, bands at 1 k-point): 15 s on 4 vCPUs (Intel Xeon).", "HSE06 single point with band energies (22 atoms, 3×3×3 k-mesh, bands at 1 k-point): 19 s on 16 vCPUs (AMD EPYC).", "Together these used 62 vCPU-hours.", "These runs were for 10 cuts of its faces together."]}}